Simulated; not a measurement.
{"formula": "Ca2NiTeO6", "space_group": "P2_1/c", "property": "Bader charges", "method": {"name": "r²SCAN+U (U = 2.4 eV on Ni), with Bader's analysis of the density", "program": "our DFT code", "known_error": "In our tests on over 100 crystals, our DFT code's and VASP's mean charges of an element differed by 0.01 e in the median, and by about 0.3 e at most, in perchlorates, where our DFT code's match a calculation with all the electrons."}, "notes": ["A Bader charge is not an oxidation state: in a salt it's usually smaller, and in an alloy it also counts how the atoms share the space.", "Our own script averages the atoms' charges, and gives any maximum of the density on a bond between two like atoms of a non-metal or metalloid to those atoms.", "The values leave out spin–orbit coupling.", "The remaining notes are on the crystal's structure and ground state.", "In our tests on oxides of divalent Mn or Ni, the gap in r²SCAN with a U was mostly too narrow, by up to 1.8 eV.", "r²SCAN+U can choose the wrong magnetic order, or give one to a crystal that really has none."], "structure": {"cell": {"a": 5.419, "b": 5.567, "c": 9.386, "beta": 124.83}, "sites": [["Ca", "4e", 0.2349, 0.0532, 0.7483], ["Ni", "2a", 0, 0, 0], ["Te", "2d", 0.5, 0, 0.5], ["O", "4e", 0.1667, 0.1936, 0.4546], ["O", "4e", 0.2595, 0.7154, 0.4491], ["O", "4e", 0.353, 0.0306, 0.2595]], "relaxed_in": "r²SCAN+U (U = 2.4 eV on Ni)", "starting_structure": "a calculated one from the Alexandria database"}, "values": {"mean_charges_e": {"Ca": 1.61, "Ni": 1.39, "Te": 3.41, "O": -1.34}, "mean_basin_volumes_Å3": {"Ca": 11.3, "Ni": 8.8, "Te": 8.3, "O": 12.7}}, "ground_state": {"method": "r²SCAN+U", "program": "our DFT code", "energy_above_hull_meV_per_atom": 0, "magnetic_order": "antiferromagnetic"}, "run_times": {"this_property": ["Our DFT code, r²SCAN+U single point with Bader charges (40 atoms, 96 k-points, spin-polarised): 3.0 min on 16 vCPUs (AMD EPYC)."]}}